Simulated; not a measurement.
{"formula": "LiBa2LaTe4", "space_group": "P2/m", "property": "effective masses", "method": {"name": "r²SCAN+rVV10 without spin–orbit coupling or phonons, as the bare bands' conductivity masses, averaged over each edge's carriers at 300 K", "program": "The DFT code and BoltzTraP2 26.3.1", "known_error": "In our tests against HSE06 with spin–orbit coupling, r²SCAN's mean masses were 8% off for the electrons of 12 semiconductors and 13% off for the holes of nine, which were mostly too light."}, "notes": ["A carrier's mass is the harmonic mean over directions.", "The distance to the next band is the least at one k-point, among the states within 0.1 eV of the edge.", "Spin–orbit coupling on its heavy atoms can change the masses markedly.", "The remaining notes are on the crystal's structure and ground state.", "The gap in r²SCAN+rVV10 is typically 20 to 30% too narrow, by our tests.", "With spin–orbit coupling a gap in r²SCAN+rVV10 is usually too narrow, so it needn't be nearer the real one than the gap without."], "values": {"electron_mass_mₑ": 0.44, "electron_masses_by_direction_mₑ": {"along b": 0.3, "along [101]": 0.31, "along [10−1]": 3.1}, "electron_density_of_states_mass_mₑ": 0.63, "effective_density_of_conduction_states_at_300_K_per_cm3": 1.3e+19, "conduction_bottom_at": "Γ", "distance_to_the_next_conduction_band_eV": 1.31, "hole_mass_mₑ": 0.97, "hole_masses_by_direction_mₑ": {"at 4° from [101]": 0.51, "along b": 1.7, "at 3° from [10−1]": 1.9}, "hole_density_of_states_mass_mₑ": 1.7, "effective_density_of_valence_states_at_300_K_per_cm3": 5.6e+19, "valence_top_at": "Γ", "distance_to_the_next_valence_band_eV": 0.0}, "structure": {"cell": {"a": 8.131, "b": 4.762, "c": 8.204, "beta": 109.09}, "sites": [["Li", "1a", 0, 0, 0], ["Ba", "1f", 0, 0.5, 0.5], ["Ba", "1g", 0.5, 0, 0.5], ["La", "1e", 0.5, 0.5, 0], ["Te", "2m", 0.2553, 0, 0.7754], ["Te", "2n", 0.2432, 0.5, 0.2247]], "relaxed_in": "r²SCAN+rVV10", "starting_structure": "a calculated one from the Alexandria database"}, "ground_state": {"method": "r²SCAN+rVV10", "program": "dft", "energy_above_hull_meV_per_atom": 73, "magnetic_order": "none"}, "run_times": {"this_property": ["r²SCAN+rVV10 single point with band energies, 6 runs (8 atoms, 32 k-points): from 9 s (bands at 297 k-points) to 21 s (bands at 320 k-points) on 16 vCPUs (Intel Xeon), summing to 75 s.", "BoltzTraP2, band interpolation and Boltzmann transport (8 atoms, 5 bands, 731 irreducible k-points): 28 s on 4 vCPUs (AMD EPYC).", "Together these used 22 vCPU-minutes."]}}